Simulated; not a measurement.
{"formula": "MoSeS", "space_group": "P-3m1", "property": "effective masses", "method": {"name": "r²SCAN+rVV10 without spin–orbit coupling or phonons, as the bare bands' conductivity masses, averaged over each edge's carriers at 300 K", "program": "The DFT code and BoltzTraP2 26.3.1", "known_error": "In our tests against HSE06 with spin–orbit coupling, r²SCAN's mean masses were 8% off for the electrons of 12 semiconductors and 13% off for the holes of nine, which were mostly too light."}, "notes": ["A carrier's mass is the harmonic mean over directions.", "The distance to the next band is the least at one k-point, among the states within 0.1 eV of the edge.", "Coordinates of k are in the reciprocal axes of the conventional cell."], "caution": "The crystal's structure or ground state is in some doubt; see the notes after the results.", "structure": {"cell": {"a": 3.241, "c": 12.871}, "sites": [["Mo", "2c", 0, 0, 0.2375], ["Se", "2d", "1/3", "2/3", 0.3688], ["S", "2d", "1/3", "2/3", 0.1193]], "relaxed_in": "r²SCAN+rVV10", "starting_structure": "a calculated one from the Materials Project"}, "values": {"electron_mass_mₑ": 0.76, "electron_masses_by_direction_mₑ": {"in the ab plane": 0.79, "along c": 0.72}, "electron_density_of_states_mass_mₑ": 2.6, "effective_density_of_conduction_states_at_300_K_per_cm3": 1.1e+20, "conduction_bottom_at": "near k = (0.18, 0.18, 0)", "distance_to_the_next_conduction_band_eV": 0.02, "hole_mass_mₑ": 1.1, "hole_masses_by_direction_mₑ": {"in the ab plane": 0.8, "along c": 3.0}, "hole_density_of_states_mass_mₑ": 1.1, "effective_density_of_valence_states_at_300_K_per_cm3": 2.8e+19, "valence_top_at": "Γ", "distance_to_the_next_valence_band_eV": 0.61}, "ground_state": {"method": "r²SCAN+rVV10", "program": "dft", "energy_above_hull_meV_per_atom": 16, "magnetic_order": "none"}, "notes_on_the_results": {"notes": ["The remaining notes are on the crystal's structure and ground state.", "At its size, the gap in r²SCAN+rVV10 is typically 20 to 40% too narrow, by our tests, and can be under half the real one."]}, "run_times": {"this_property": ["r²SCAN+rVV10 single point with band energies, 2 runs (6 atoms, 225 k-points): 6 s (bands at 1 k-point) and 7 s (bands at 77 k-points) on 4 vCPUs (AMD EPYC).", "r²SCAN+rVV10 single point with band energies, 4 runs (6 atoms, 225 k-points): from 6 s (bands at 278 k-points) to 7 s (bands at 320 k-points) on 16 vCPUs (AMD EPYC), summing to 25 s.", "BoltzTraP2, band interpolation and Boltzmann transport (6 atoms, 3 bands, 527 irreducible k-points): 15 s on 4 vCPUs (AMD EPYC).", "Together these used 8.5 vCPU-minutes."]}}